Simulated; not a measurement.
{"formula": "UOSeBr", "space_group": "R3m", "property": "Bader charges", "method": {"name": "r²SCAN+rVV10, with Bader's analysis of the density", "program": "our DFT code", "known_error": "In our tests on over 100 crystals, our DFT code's and VASP's mean charges of an element differed by 0.01 e in the median, and by about 0.3 e at most, in perchlorates, where our DFT code's match a calculation with all the electrons."}, "notes": ["A Bader charge is not an oxidation state: in a salt it's usually smaller, and in an alloy it also counts how the atoms share the space.", "Our own script averages the atoms' charges, and gives any maximum of the density on a bond between two like atoms of a non-metal or metalloid to those atoms.", "The values leave out spin–orbit coupling.", "The remaining notes are on the crystal's structure and ground state.", "A partly filled 5f shell has several states in r²SCAN, and a calculation can end in one that is up to 0.1 eV per atom above the lowest, with another gap and another ranking of the magnetic orders.", "The ground state's moments on uranium are the spins alone, without the orbital moments that spin–orbit coupling brings. The real moments on uranium, and their order, may be quite different, or they may vanish.", "r²SCAN puts the filled 5f levels of uranium too high and the empty ones too low, so the real gap may be much wider than r²SCAN's, as it was by 1.5 to 2 eV in our tests of three dioxides.", "The ground state's two gaps alone don't show whether spin–orbit coupling has inverted the bands.", "With spin–orbit coupling a gap in r²SCAN+rVV10 is usually too narrow, unless the bands are inverted, so it needn't be nearer the real one than the gap without.", "r²SCAN+rVV10 can choose the wrong magnetic order, or give one to a crystal that really has none."], "caution": "Some of these results are doubtful; see the notes after them.", "values": {"mean_charges_e": null}, "structure": {"cell": {"a": 3.821, "c": 21.134}, "sites": [["U", "3a", 0, 0, 0], ["O", "3a", 0, 0, 0.3243], ["Se", "3a", 0, 0, 0.7529], ["Br", "3a", 0, 0, 0.5633]], "relaxed_in": "r²SCAN+rVV10", "starting_structure": "a calculated one from the Alexandria database"}, "ground_state": {"method": "r²SCAN+rVV10", "program": "our DFT code", "energy_above_hull_meV_per_atom": 100, "magnetic_order": "ferromagnetic", "kind_of_order_is_decided_in_this_method": false}, "notes_on_the_results": {"notes": ["A run for this analysis departs from the ground state's: the energy differs by over 25 meV per atom. So one of the two isn't converged, or they are in different states. For that reason its figures, which follow, don't count as the crystal's values.", "Bader charges, in e, as each element's mean: U +2.37, O −1.16, Se −0.68 and Br −0.54.", "The atoms' regions have mean volumes, in Å³, of: U 16.9, O 10.4, Se 30.4 and Br 31.4.", "The remaining notes are on the crystal's structure and ground state.", "The gap depends on the magnetic order: on the k-points of the final runs in r²SCAN+rVV10, an order with opposed spins at +1.9 meV per U has a gap about 0.3 eV wider than the given order's."]}, "run_times": {"this_property": ["Our DFT code, r²SCAN+rVV10 single point with Bader charges (16 atoms, 128 k-points, spin-polarised): 85 s on 16 vCPUs (AMD EPYC)."]}}